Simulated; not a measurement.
{"formula": "Ca3GeO", "space_group": "Pm-3m", "property": "Seebeck coefficient against doping and temperature", "of": {"carriers": "holes"}, "method": {"name": "Boltzmann equation at a constant relaxation time, on HSE06's bands with spin–orbit coupling, as our own script fitted them to its levels and r²SCAN's", "program": "The DFT code and BoltzTraP2 26.3.1", "known_error": "In our tests on 16 doped crystals with gaps under 1 eV in r²SCAN, it missed 66 measured coefficients by 20 μV/K in the median, and nine in ten by under 70."}, "notes": ["BoltzTraP2 interpolated the bands from 88 k-points that symmetry leaves distinct, and misses further points near the edges by about 1 meV.", "Each mass is that of one parabolic band with as many holes and the same conductivity or Seebeck coefficient. Those are of the holes alone, and count the undoped crystal's own among them.", "While one sign of carrier conducts, the coefficient depends on how the relaxation time changes with energy, and not on its length. The second set of values has scattering in proportion to the density of states, which in doped crystals missed measurements by more, nearly always falling short, and sometimes had the wrong sign.", "Doping only moves the Fermi level in the static crystal's bands, which is crude at 10²¹ per cm³. Phonon drag and polarons are left out, and whether the crystal can be so doped or so heated isn't calculated.", "The remaining notes are on the crystal's structure and ground state.", "A measured crystal that otherwise matches it is reported with a distortion to a lower symmetry, which the calculated one lacks."], "caution": "Some of these results are doubtful; see the notes after them.", "values": {"net_doping_per_cm3": [1e+18, 1e+19, 1e+20, 1e+21], "seebeck_coefficient_microvolt_per_K": {"300 K": [313, 144, 62, null], "600 K": [398, 248, 115, null], "900 K": [136, 299, 162, null]}, "seebeck_coefficient_with_scattering_by_density_of_states_microvolt_per_K": {"300 K": [244, 79, 19, null], "600 K": [319, 158, 42, null], "900 K": [126, 202, 71, null]}, "conductivity_over_relaxation_time_1e18_per_ohm_m_s": {"300 K": [0.2, 1.8, 14, null], "600 K": [0.17, 1.6, 13, null], "900 K": [0.47, 1.4, 12, null]}, "undoped_seebeck_coefficient_microvolt_per_K": {"300 K": -9, "600 K": 14, "900 K": 31}, "undoped_seebeck_coefficient_with_scattering_by_density_of_states_microvolt_per_K": {"300 K": 160, "600 K": 81, "900 K": 53}, "undoped_conductivity_over_relaxation_time_1e18_per_ohm_m_s": {"300 K": 0.0003, "600 K": 0.058, "900 K": 0.44}, "undoped_carriers_of_each_sign_per_cm3": {"300 K": 740000000000000.0, "600 K": 1.8e+17, "900 K": 1.7e+18}, "fermi_level_below_the_valence_band_top_eV": {"300 K": [-0.02, 0.06, 0.22, null], "600 K": [-0.12, 0.01, 0.2, null], "900 K": [-0.18, -0.06, 0.17, null]}, "conductivity_mass_in_electron_masses": {"300 K": [0.14, 0.16, 0.21, null], "600 K": [0.17, 0.18, 0.22, null], "900 K": [0.2, 0.2, 0.23, null]}, "seebeck_mass_in_electron_masses": {"300 K": [0.24, 0.27, 0.46, null], "600 K": [0.31, 0.33, 0.46, null], "900 K": [0.39, 0.4, 0.49, null]}, "highest_power_factor_over_relaxation_time_1e10_W_per_m_K2_s": {"300 K": 5.3, "600 K": 18, "900 K": 35}, "doping_at_that_power_factor_per_cm3": {"300 K": 1e+20, "600 K": 2e+20, "900 K": 3e+20}, "seebeck_coefficient_at_that_power_factor_microvolt_per_K": {"300 K": 54, "600 K": 96, "900 K": 109}, "with_a_coefficient_of_at_least_100_microvolt_per_K": {"highest_power_factor_over_relaxation_time_1e10_W_per_m_K2_s": {"300 K": 4.0, "600 K": 18}, "doping_at_that_power_factor_per_cm3": {"300 K": 2e+19, "600 K": 1e+20}, "seebeck_coefficient_at_that_power_factor_microvolt_per_K": {"300 K": 101, "600 K": 101}}, "gap_of_these_bands_eV": 0.44}, "structure": {"cell": {"a": 4.704}, "sites": [["Ca", "3c", 0, 0.5, 0.5], ["Ge", "1a", 0, 0, 0], ["O", "1b", 0.5, 0.5, 0.5]], "relaxed_in": "r²SCAN", "starting_structure": "a calculated one from the Materials Project"}, "ground_state": {"method": "r²SCAN", "program": "dft", "energy_above_hull_meV_per_atom": 0, "magnetic_order": "none"}, "notes_on_the_results": {"notes": ["The bands are r²SCAN's, corrected by a fit to HSE06's own levels at 41 k-points. Near the edges the fit misses a point that is left out of it by about 3 meV, on average.", "The bands have a gap of 0.44 eV, against a gap of 0.19 eV in r²SCAN with spin–orbit coupling.", "Within 0.3 eV of their top, the valence bands have maxima at Γ (one valley, shared by 2 bands) and at Γ (one valley, 0.17 eV lower).", "The undoped crystal's own electrons and holes change the coefficient by 10 μV/K or more up to 10¹⁸ per cm³ at 600 K and up to 10¹⁹ at 900 K, and the second set's often at heavier doping and lower temperature too. Those values hang on the gap, and on giving electrons and holes the same relaxation time.", "The undoped values hang on the gap, and the coefficient above all on the assumption that electrons and holes have the same relaxation time. At 300 K the two sets disagree even in its sign, so the bands alone don't settle it. At 300 K they hold only for a perfect crystal, since a real one's defects can outnumber so few carriers.", "A null Seebeck coefficient at one doping is where the Fermi level would lie over 0.5 eV beyond the gap, which wasn't calculated.", "The highest power factor is sought among the dopings of 10¹⁷ to 10²¹ per cm³ that give the coefficient the carriers' own sign, and leave the Fermi level within 0.5 eV of the gap. At 300 and 600 K its coefficient is under 100 μV/K in size, so the carriers' own conduction of heat would leave a poor thermoelectric.", "The remaining notes are on the crystal's structure and ground state.", "In r²SCAN, a gap as narrow as this crystal's is often half the real one, or less."]}, "run_times": {"this_property": ["r²SCAN+SOC single point with band energies, 6 runs (5 atoms, 256 k-points): from 11 s (bands at 17 k-points) to 29 s (bands at 28 k-points) on 4 vCPUs, summing to 2.0 min.", "Gaussian-process model of a hybrid's correction to the bands, 3 runs: 2 s each on 4 vCPUs (Intel Xeon), summing to 6 s.", "HSE06+SOC single point with band energies, 2 runs (5 atoms, 5×5×5 k-mesh, light settings): 3.1 min (bands at 13 k-points) and 3.8 min (bands at 18 k-points) on 16 vCPUs (AMD EPYC).", "BoltzTraP2, band interpolation and Boltzmann transport (5 atoms, 8 bands, 88 irreducible k-points): 9 s on 4 vCPUs (Intel Xeon).", "BoltzTraP2, band interpolation and search for valleys (5 atoms, 8 bands, 88 irreducible k-points): 11 s on 4 vCPUs (Intel Xeon).", "Together these used 2.0 vCPU-hours."]}}